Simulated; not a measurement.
{"formula": "YAl2", "space_group": "Fd-3m", "property": "relaxed structure and ground state", "method": {"name": "PBEsol", "program": "dft", "in_general": "The crystal is relaxed with density functional theory in a plane-wave PAW code, using PBEsol, a GGA functional, with spin. DFT starts from a learned potential's guess (PET-MAD or PET-OMat) where that lies near the starting structure, and from the starting structure too where the guess goes far. A few collinear magnetic orders are tried wherever a moment survives, and the relaxation keeps the starting symmetry unless such an order lowers it. All this is at 0 K, for perfectly ordered crystals, without zero-point energy, spin–orbit coupling, a Hubbard U or long-range dispersion forces."}, "values": {"volume_Å3_per_atom": 19.83, "density_g_per_cm3": 3.99, "formation_energy_eV_per_atom": -0.551, "band_gap_eV": 0.0, "magnetic_order": "none"}, "structure": {"origin_choice": 2, "cell": {"a": 7.808}, "sites": [["Y", "8a", 0.125, 0.125, 0.125], ["Al", "16d", 0.5, 0.5, 0.5]], "relaxed_in": "PBEsol", "starting_structure": "a calculated one from the Materials Project", "before_relaxation": {"space_group": "Fd-3m", "origin_choice": 2, "cell": {"a": 7.849}, "sites": [["Y", "8a", 0.125, 0.125, 0.125], ["Al", "16d", 0.5, 0.5, 0.5]]}}, "notes_on_the_results": {"notes": ["Relaxed YAl₂: space group Fd-3m, 6 atoms in the primitive cell, 19.83 Å³ per atom, 3.99 g/cm³", "Neighbours: Y has 12 Al at 3.24 Å and 4 Y at 3.38 Å. Al has 6 Al at 2.76 Å and 6 Y at 3.24 Å [icosahedron].", "Formation energy: −0.551 eV per atom, from hcp Y (space group P6_3/mmc) and fcc Al (space group Fm-3m).", "Magnetism: no moments. No lower state came from starting with parallel or opposed spins.", "Band gap (PBEsol): none, so it is a metal. The density of states at the Fermi level, averaged over about 0.1 eV, is 0.70 per eV per atom."]}, "run_times": {"this_calculation": ["PBEsol single point, 12 runs: from 5 s (6 atoms, 8×8×8 k-mesh, light settings) to 27 s (6 atoms, 7×7×7 k-mesh, spin-polarised, light settings) on 4 vCPUs (Intel Xeon), summing to 2.6 min.", "PBEsol relaxation (6 atoms, 7×7×7 k-mesh, 4 steps): 8 s on 4 vCPUs (Intel Xeon).", "PBEsol single point with band energies (6 atoms, 7×7×7 k-mesh, bands at 72 k-points): 7 s on 4 vCPUs (Intel Xeon).", "Together these used 12 vCPU-minutes."]}}